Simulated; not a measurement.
{"formula": "Zr8Al2C3N3", "space_group": "P-3m1", "property": "orbital make-up of the electronic states", "method": {"name": "r²SCAN, with Löwdin's projections of the states", "program": "our DFT code", "known_error": "In our tests on 61 crystals, our DFT code and VASP agreed within 0.05 eV on a centre and 1 point on a share nine times in ten, but another choice of orbitals often changes a share by 10 to 60% of itself, and typically moves a centre by 0.1 eV, or by 0.3 for an early metal's d and 0.7 for a metal's p."}, "notes": ["Our DFT code projects the states on free atoms' orbitals, made orthogonal by Löwdin's method, and our own script averages over energy, so counts and shares are approximate.", "A shell's centre is the mean energy of the middle 80% of its filled states, over all its element's atoms, and its marks are the means around their 10% and 90% points. Its count includes its share of the bonds, so a formally empty shell has one too.", "What a shell has below the lowest energy that is counted, as in the 2s bands of N, O and F, is left out, so its count can be short.", "Energies are from the Fermi level, and states are counted down to −12 eV. A shell may have gaps between its marks, so its centre is a mean and needn't be a level. Weight in a distant band can pull a mark far out, and the centre too.", "Densities of states are of both spins, and are converged to about 5%, except beside narrow peaks and in dips. Those at the Fermi level are averaged over about 0.1 eV, so beside a steep edge they take in its tail.", "The rest of the states lies in shells that aren't named, such as most elements' outer s, or in no orbital, as between the atoms. Most metals' empty p shells aren't projected on, so their neighbours' counts and shares take in part of that weight."], "values": {"filled_shells": {"Zr 4d": {"electrons_per_atom": 2.7, "centre_eV": -3.11, "lower_mark_eV": -7.1, "upper_mark_eV": -0.7}, "Al 3p": {"electrons_per_atom": 2.2, "centre_eV": -2.16, "lower_mark_eV": -5.6, "upper_mark_eV": -0.8}, "C 2p": {"electrons_per_atom": 3.3, "centre_eV": -2.92, "lower_mark_eV": -4.4, "upper_mark_eV": -1.7}, "N 2p": {"electrons_per_atom": 4.1, "centre_eV": -5.29, "lower_mark_eV": -6.6, "upper_mark_eV": -3.8}}, "states_at_the_fermi_level_per_eV_per_atom": 0.28, "mean_states_per_eV_per_atom_in_ranges_from_the_fermi_level": {"−1.5 to 0 eV": 0.41, "−0.3 to 0 eV": 0.27, "0 to 0.3 eV": 0.27, "0 to 1.5 eV": 0.34}, "shares_at_the_fermi_level_percent": {"Zr 4d": 80, "Al 3p": 8, "N 2p": 4, "C 2p": 3, "the rest": 5}, "states_at_the_fermi_level_per_eV_per_atom_of_its_element": {"Zr 4d": 0.45, "Al 3p": 0.18, "C 2p": 0.046, "N 2p": 0.056}}, "structure": {"cell": {"a": 3.3, "c": 25.03}, "sites": [["Zr", "2c", 0, 0, 0.1588], ["Zr", "2c", 0, 0, 0.3462], ["Zr", "2d", "1/3", "2/3", 0.0528], ["Zr", "2d", "1/3", "2/3", 0.4464], ["Al", "2d", "1/3", "2/3", 0.2537], ["C", "1a", 0, 0, 0], ["C", "2d", "1/3", "2/3", 0.8884], ["N", "1b", 0, 0, 0.5], ["N", "2d", "1/3", "2/3", 0.6038]], "relaxed_in": "r²SCAN", "starting_structure": "a calculated one from the Open Quantum Materials Database"}, "ground_state": {"method": "r²SCAN", "program": "our DFT code", "energy_above_hull_meV_per_atom": 62, "magnetic_order": "none"}, "notes_on_the_results": {"notes": ["Within 1.5 eV of the Fermi level the density of states, per eV and atom and averaged over about 0.1 eV, is highest (0.67) at −1.25 eV. Within 1.5 eV of the Fermi level it is lowest (0.22) at −0.45 eV."]}, "run_times": {"this_property": ["Our DFT code, r²SCAN single point with density of states (16 atoms, 432 k-points, 1,587-point k-mesh for the density of states): 21 s on 16 vCPUs (AMD EPYC)."]}}